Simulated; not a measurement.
{"title": "The residual resistivity of CoAl (CsCl type) with vacancies on sites of Co, 6.1 for each 100 of all its sites, which is 12% of its Co sites", "composition, at.%": {"Co": 46.7, "Al": 53.3}, "the perfect crystal": "CoAl (CsCl type), Pm-3m (221)", "series": ["The residual resistivity of CoAl (CsCl type) with vacancies on sites of Co", "The residual resistivity of CoAl (CsCl type) with defects, about 6 for each 100 of all the crystal's sites", "The residual resistivity of aluminides with vacancies on sites of the other element, about 6 for each 100 of all the crystal's sites"], "method": "The Kubo–Greenwood formula, summed by our own script on the levels and velocities of plane-wave PAW DFT in VASP 6.6.1, in PBEsol, r²SCAN and LDA, all on structures that PBEsol relaxed at 400 eV on 2×2×2 k-points. Each method has one self-consistent run on each cell, on 8 other inequivalent k-points, at 400 eV, with a Gaussian smearing of 0.1 eV and the PBE PAW datasets Al and Co. The moments are collinear and began parallel, but were free to turn over, and no other magnetic order was tried. Each spin's resistivity is fitted alone, and the two are combined in parallel, as if no spin flipped. PBEsol comes first, since r²SCAN tends to overestimate metals' moments. Since weak moments are easily lost, each run's charge first settled without spin, and moments of 0.8 μB on each Co then had 20 steps of plain mixing, before Pulay's. The atoms' relaxation lacked that care, and may have had smaller moments or none. The perfect crystal was run without spin, though r²SCAN gives it moments in some of our other runs. A periodic cell conducts perfectly by itself, so each one's conductivity, as a mean over directions, was summed with an added scattering rate η of 0.1 to 0.5 eV (a Lorentzian's half width), and fitted to 1/(ρ + aη) + cη. The result is the cells' mean ρ, and the extrapolation is our own. The atoms are at rest, so it leaves out phonons, as well as grain boundaries, surfaces, spin–orbit coupling and localisation beyond the cell.", "structures found by": "Three supercells of different shapes each had 106 Co and 106 Al sites. In each, 13 random Co atoms were taken out. Each cell was shaken and relaxed on the learned potential PET-MAD, and PBEsol then relaxed its atoms and its cell. The disorder is frozen in, and wasn't annealed. We didn't calculate whether the crystal would hold so much, or would hold it in this form, so a real film may instead have other defects, clusters or a second phase.", "our tests": "We compared about 680 of our results with about 3 defects for each 100 sites, in PBEsol, with the dilute limit by another method and program, which they needn't match exactly. In hosts with ample carriers, about 530 defects with no spin gave a median of 0.99 times that limit, with four fifths between 0.78 and 1.22 times, and all between 0.3 and 2.5. Another 70 weak scatterers, whose limit is under 5 µΩ·cm, gave 0.8 to 2.3 times, and 34 that were run with spin 0.2 to 1.9. In semimetals and other hosts with few carriers, 46 gave 0.1 to 3.3 times. That leaves out the cases that we call unresolved and ten whose guests lay in another place, and no larger amount was compared. The functionals share these errors, so their spread is no bound on them.", "lab check": "This method narrowly passed its lab check on crystals. r²SCAN (or PBEsol, for three with moments) was off by a factor of 1.32 on average, where our limit for passing is 1.35, against the measured residual resistivities of 21 crystals with 2 to 26% of vacancies or solutes. It gave 0.6 to 1.3 times the measured value, but 3.5 times for one nitride whose perfect crystal is unstable. It put in the right order all ten pairs that differ only in amount, and whose measured values differ by over 20%. None had interstitials or exchanged atoms, and none was of NiAl, TiN, Ru, Mo, Rh or Ir.", "doubts": ["Its moments began parallel, and its electrons' spins never flip. Unaligned moments or spin–orbit coupling could raise the value. r²SCAN tends to overestimate metals' moments.", "Some of these results are doubtful; see the notes after them."], "results": {"PBEsol": {"the residual resistivity, in µΩ·cm": 75.1, "the same from each cell alone, µΩ·cm": [94.4, 80.4, 50.4], "the same from η of 0.2 to 0.6 eV, µΩ·cm": 86.2, "the same for each spin alone, along the starting moments and against them, as a mean over the cells with spin, µΩ·cm": [150, 150], "the same for the perfect crystal, which should give zero, µΩ·cm": 3.5, "states at the Fermi level, per eV and atom": 0.36, "the perfect crystal's states there": 0.36, "mean and largest size of an atom's moment, μB": [0.0, 0.0], "each cell's net moment and the sum of its atoms' moments' sizes, μB": [[0.0, 0.0], [0.0, 0.0], [0.0, 0.0]]}, "r²SCAN": {"the residual resistivity, in µΩ·cm": 77.5, "the same from each cell alone, µΩ·cm": [89.1, 86.5, 56.9], "the same from η of 0.2 to 0.6 eV, µΩ·cm": 88.6, "the same for each spin alone, along the starting moments and against them, as a mean over the cells with spin, µΩ·cm": [150, 160], "the same for the perfect crystal, which should give zero, µΩ·cm": 3.5, "states at the Fermi level, per eV and atom": 0.29, "mean and largest size of an atom's moment, μB": [0.05, 0.41], "each cell's net moment and the sum of its atoms' moments' sizes, μB": [[5.3, 13.9], [2.3, 9.4], [2.9, 7.8]]}, "LDA": {"the residual resistivity, in µΩ·cm": 75.0, "the same from each cell alone, µΩ·cm": [95.9, 78.9, 50.1], "the same from η of 0.2 to 0.6 eV, µΩ·cm": 85.9, "the same for each spin alone, along the starting moments and against them, as a mean over the cells with spin, µΩ·cm": [150, 150], "the same for the perfect crystal, which should give zero, µΩ·cm": 3.2, "states at the Fermi level, per eV and atom": 0.36, "the perfect crystal's states there": 0.37, "mean and largest size of an atom's moment, μB": [0.0, 0.0], "each cell's net moment and the sum of its atoms' moments' sizes, μB": [[0.0, 0.0], [0.0, 0.0], [0.0, 0.0]]}}, "the methods' range, as % of their mean": 3, "the resistivity over the number of defects for each 100 of all the sites, µΩ·cm": {"PBEsol": 12, "r²SCAN": 13, "LDA": 12}, "the relaxed cells, in PBEsol": {"density, g/cm³": 5.86, "the perfect crystal's density, g/cm³": 6.36, "swelling over the perfect crystal with as many sites, % by volume (unsure by 0.5 points or more)": -0.6, "the largest principal strain of any cell against the perfect crystal, at equal volumes, % (unsure by up to 2 points)": 0.4, "rms move of the atoms from their sites, Å": 0.05, "shortest and typical distance from an atom of the first element to the nearest of the second, Å": {"Co–Co": [2.67, 2.78], "Co–Al": [2.37, 2.42], "Al–Al": [2.63, 2.75]}}, "the first cell": {"vectors, Å": [[-0.001, -11.23, 5.629], [2.819, -5.621, -11.271], [14.097, 2.811, 2.818]], "atoms, Å": [["Al", 4.24, -9.83, -7.06], ["Al", 4.26, -15.39, -4.28], ["Al", 4.24, -12.66, -4.24], ["Al", 4.26, -12.68, -1.35], ["Al", 4.22, -9.83, -4.22], ["Al", 4.19, -9.78, -1.37], ["Al", 4.24, -9.77, 1.39], ["Al", 4.25, -9.78, 4.19], ["Al", 4.27, -6.97, -7.03], ["Al", 4.28, -6.97, -4.27], ["Al", 4.24, -7.01, -1.4], ["Al", 4.28, -7.06, 1.43], ["Al", 4.23, -7.09, 4.24], ["Al", 4.22, -4.22, -7.04], ["Al", 4.24, -4.21, -4.24], ["Al", 4.18, -4.27, -1.35], ["Al", 4.19, -4.27, 1.38], ["Al", 7.03, -9.83, -7.06], ["Al", 4.23, -12.69, 1.38], ["Al", 4.21, -1.4, -1.43], ["Al", 4.23, -1.39, 1.4], ["Al", 7.01, -15.42, -4.3], ["Al", 7.05, -12.63, -4.21], ["Al", 7.03, -12.62, -1.42], ["Al", 7.08, -9.88, -4.19], ["Al", 7.07, -9.86, -1.45], ["Al", 7.03, -9.82, 1.49], ["Al", 7.05, -9.84, 4.14], ["Al", 7.0, -6.97, -7.02], ["Al", 7.0, -6.96, -4.26], ["Al", 7.07, -7.01, -1.41], ["Al", 7.03, -7.05, 1.44], ["Al", 7.0, -7.06, 4.18], ["Al", 9.81, -12.6, -4.19], ["Al", 7.02, -4.22, -7.01], ["Al", 7.09, -4.14, -4.17], ["Al", 7.09, -4.17, -1.42], ["Al", 7.05, -4.2, 1.41], ["Al", 9.85, -9.83, -7.04], ["Al", 6.97, -12.71, 1.36], ["Al", 7.06, -1.41, -1.43], ["Al", 7.03, -1.39, 1.42], ["Al", 9.85, -7.01, -7.03], ["Al", 9.86, -4.22, -9.86], ["Al", 9.82, -12.6, -1.46], ["Al", 9.82, -9.88, -4.2], ["Al", 9.83, -9.87, -1.44], ["Al", 9.83, -9.88, 1.44], ["Al", 9.83, -9.87, 4.19], ["Al", 9.87, -7.01, -4.23], ["Al", 9.87, -7.03, -1.4], ["Al", 9.87, -7.02, 1.4], ["Al", 9.86, -7.02, 4.23], ["Al", 12.73, -12.69, -4.21], ["Al", 9.87, -4.2, -7.05], ["Al", 9.85, -4.16, -4.2], ["Al", 9.84, -4.16, -1.44], ["Al", 9.87, -4.21, 1.42], ["Al", 9.86, -4.22, 4.23], ["Al", 9.86, -1.42, -4.21], ["Al", 9.87, -1.39, -1.41], ["Al", 9.87, -1.4, 1.42], ["Al", 12.68, -7.03, -7.03], ["Al", 9.91, 1.45, 1.43], ["Al", 12.73, -12.66, -1.46], ["Al", 12.68, -9.83, -4.25], ["Al", 12.69, -9.83, -1.42], ["Al", 12.72, -9.81, 1.43], ["Al", 12.74, -9.79, 4.17], ["Al", 12.69, -7.01, -4.24], ["Al", 12.69, -7.02, -1.42], ["Al", 12.73, -7.07, 1.45], ["Al", 12.78, -7.03, 4.23], ["Al", 12.68, -7.02, 7.03], ["Al", 12.73, -4.16, -7.09], ["Al", 12.69, -4.21, -4.23], ["Al", 12.7, -4.21, -1.4], ["Al", 12.67, -4.22, 1.4], ["Al", 12.71, -4.26, 4.27], ["Al", 15.55, -9.86, -4.29], ["Al", 12.7, -1.41, -4.24], ["Al", 12.7, -1.41, -1.39], ["Al", 12.73, -1.36, 1.45], ["Al", 12.75, -1.35, 4.18], ["Al", 12.68, 1.41, 1.49], ["Al", 15.52, -4.2, -7.13], ["Al", 15.47, -12.67, -1.45], ["Al", 15.51, -9.81, -1.4], ["Al", 15.47, -9.79, 1.45], ["Al", 1.37, -12.59, 1.37], ["Al", 15.52, -7.01, -4.24], ["Al", 15.52, -7.02, -1.42], ["Al", 1.42, -9.83, -1.33], ["Al", 1.35, -9.83, 1.35], ["Al", 1.39, -9.75, 4.2], ["Al", 15.52, -4.2, -4.23], ["Al", 15.51, -4.21, -1.41], ["Al", 1.45, -7.02, -1.39], ["Al", 1.36, -7.07, 1.44], ["Al", 4.22, -12.7, -7.02], ["Al", 15.51, -1.41, -4.25], ["Al", 1.4, -4.23, -4.21], ["Al", 1.41, -4.22, -1.33], ["Al", 1.42, -4.23, 1.34], ["Al", 1.37, -1.45, -1.37], ["Al", 4.19, -7.06, -9.91], ["Co", 0.02, -5.56, 2.79], ["Co", 2.89, -16.76, -5.64], ["Co", 2.76, -14.02, -5.59], ["Co", 2.83, -14.03, -2.8], ["Co", 2.83, -11.25, -5.65], ["Co", 2.8, -11.22, -2.78], ["Co", 2.88, -11.29, 0.0], ["Co", 2.78, -11.16, 2.79], ["Co", 2.84, -8.4, -8.42], ["Co", 2.85, -8.41, -5.63], ["Co", 2.83, -8.39, -2.84], ["Co", 2.82, -8.41, 2.78], ["Co", 2.83, -5.62, -8.49], ["Co", 2.8, -5.6, -5.65], ["Co", 2.83, -5.64, -2.84], ["Co", 2.82, -5.7, 2.86], ["Co", 2.78, -2.85, -5.62], ["Co", 2.79, -2.83, -2.79], ["Co", 2.87, -2.79, 0.0], ["Co", 2.82, -0.02, -0.04], ["Co", 5.64, -14.05, -2.8], ["Co", 5.64, -11.22, -5.61], ["Co", 5.57, -11.25, -2.8], ["Co", 5.66, -11.16, 0.0], ["Co", 5.61, -11.32, 2.79], ["Co", 5.63, -8.43, -8.48], ["Co", 5.64, -8.45, -5.64], ["Co", 5.65, -8.42, -2.85], ["Co", 5.67, -8.39, -0.05], ["Co", 5.68, -8.42, 5.68], ["Co", 5.63, -5.58, -8.51], ["Co", 5.65, -5.57, -2.78], ["Co", 5.68, -5.64, 0.02], ["Co", 5.63, -5.57, 2.8], ["Co", 5.59, -2.85, -2.78], ["Co", 5.64, -2.82, 0.01], ["Co", 5.62, -2.79, 2.83], ["Co", 5.64, 0.03, -0.04], ["Co", 8.4, -14.09, -2.82], ["Co", 8.43, -11.26, -5.7], ["Co", 8.43, -11.27, 0.03], ["Co", 8.43, -8.42, -5.62], ["Co", 8.45, -8.39, -2.83], ["Co", 8.46, -8.47, 0.01], ["Co", 8.48, -8.39, 2.81], ["Co", 8.46, -8.44, 5.61], ["Co", 8.43, -5.62, -8.44], ["Co", 8.48, -5.56, -5.61], ["Co", 8.46, -5.63, -2.82], ["Co", 8.48, -5.6, -0.01], ["Co", 8.44, -5.61, 2.82], ["Co", 8.47, -2.79, -5.67], ["Co", 8.46, -2.78, 0.03], ["Co", 8.45, -2.8, 2.84], ["Co", 8.46, -0.01, 0.02], ["Co", 11.21, -14.02, -2.83], ["Co", 11.23, -11.25, -5.63], ["Co", 11.33, -11.24, -2.83], ["Co", 11.26, -11.24, -0.01], ["Co", 11.31, -11.25, 2.81], ["Co", 11.26, -8.43, -5.63], ["Co", 11.26, -8.44, -2.83], ["Co", 11.28, -8.44, 0.0], ["Co", 11.23, -8.44, 2.79], ["Co", 11.31, -8.43, 5.56], ["Co", 11.27, -5.6, -8.44], ["Co", 11.29, -5.6, -5.64], ["Co", 11.27, -5.6, -2.82], ["Co", 11.28, -5.62, 0.0], ["Co", 11.29, -5.65, 2.83], ["Co", 11.24, -5.63, 5.64], ["Co", 11.29, -2.8, -5.65], ["Co", 11.31, -2.78, -2.81], ["Co", 11.27, -2.8, 0.0], ["Co", 11.29, -2.82, 2.83], ["Co", 11.29, 0.02, 0.02], ["Co", 11.24, -0.04, 2.82], ["Co", 14.11, -11.18, -2.84], ["Co", 14.1, -11.23, -0.02], ["Co", 14.1, -11.28, 2.79], ["Co", 14.12, -8.43, -5.65], ["Co", 14.11, -8.41, -2.86], ["Co", 14.09, -8.42, -0.05], ["Co", 14.08, -8.48, 5.71], ["Co", 14.12, -5.6, -5.67], ["Co", 14.1, -5.62, -2.83], ["Co", 14.11, -5.64, 0.01], ["Co", 14.07, -5.57, 2.77], ["Co", 14.11, -2.81, -5.61], ["Co", 14.1, -2.83, -2.8], ["Co", 14.11, -2.81, 0.04], ["Co", 14.07, -2.88, 2.83], ["Co", 14.09, -0.01, -0.04]]}, "notes_on_the_results": {"doubts": ["In PBEsol and LDA the cells differ so much that the value is over 15% unsure."]}, "run_times": ["relaxations with the learned potential PET-MAD, and not DFT, 4 runs (199 to 212 atoms): 16 to 36 s each on 4 vCPUs (AMD EPYC, Intel Xeon).", "PBEsol test for moments, in VASP, 4 runs (199 to 212 atoms): 1,098 to 1,740 s each on 32 vCPUs (AMD EPYC).", "PBEsol relaxation, in VASP, 4 runs (199 to 212 atoms): 513 to 970 s each on 32 vCPUs (AMD EPYC, Intel Xeon).", "r²SCAN single point with optical matrix elements, in VASP, 6 runs (199 to 212 atoms): 1,456 to 10,185 s each on 32 vCPUs (AMD EPYC).", "PBEsol single point with optical matrix elements, in VASP, 6 runs (199 to 212 atoms): 1,378 to 5,047 s each on 32 vCPUs (AMD EPYC, Intel Xeon).", "LDA single point with optical matrix elements, in VASP, 6 runs (199 to 212 atoms): 1,866 to 22,187 s each on 32 vCPUs (AMD EPYC, Intel Xeon)."]}